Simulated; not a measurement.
{"what": "the As 3d XPS line, atom by atom", "series": ["the As 3d line in this stack, by the atom's bonds and depth, with typical atoms of the commonest and the most unlike bondings", "the As 3d line of As in each bonding at an interface, from that of the GaAs there, by the stack"], "stack": "Al₂O₃ on As-terminated GaAs(001)", "model": "The clean cell has 242 atoms and is 11.3 × 11.3 Å in the plane. It repeats 19 Å of GaAs and 12 Å of amorphous Al₂O₃, with no vacuum. The cell is a periodic stack of 19 Å of GaAs(001), at its own r²SCAN lattice in the plane, and 12 Å of amorphous Al₂O₃, of about 3.1 g/cm³. The channel's two faces have 12 As–Al and 4 As–H bonds, and 4 As–As between their own atoms. The film has just enough oxygen to close every shell. The learned potentials NEP89 and PET-MAD melted the film and cooled it over about 110 ps, with restraints that kept the faces' chosen bonds, the layers and a small dipole, and kept it from crystallising. It was chosen from several such quenches for a clean gap and a weak field in the channel, in r²SCAN. r²SCAN made and undid 24 defects in it, to let it settle, and relaxed its atoms and its period. A real interface has many local structures, and this is only one model. Its faces' As was allowed to bond to the film's metal but not to O, which sets a large dipole. Eight As atoms there are threefold. In HSE06 the film's bands, and probably its defects' levels with them, lie 1.0 eV lower against the channel than on a cation-terminated (001) face, and the barrier for electrons is 0.4 eV in place of 1.4. Measured barriers are nearer the latter.", "method": "XPS binding energies by ΔSCF in VASP 6.6.1, with plane waves to 420 eV and PAW potentials, in the screened hybrid HSE06, the meta-GGA r²SCAN and the GGA PBEsol, each self-consistent. A binding energy is the total energy with one core electron taken from one atom, less the ground state's, with the atoms held. The valence electrons relax about the hole. The hole is spherical and has no spin, and the other core electrons are frozen, so there are no multiplets, spin–orbit splittings, satellites or widths. The structures were relaxed beforehand in our DFT code's HSE06. The runs have the one k-point (¼, ¼, ¼). The electron leaves the cell, and the hole's periodic images are removed by this study's own solution of Komsa and Pasquarello's model, with the layers' calculated optical permittivities. That leaves a lone hole at its nearest interface, with the thick layer on each side going on for ever, and with any layer of under 8.5 Å between them as it is. No layer has free carriers. The PAW files are Al_GW, As_GW, Ga_d, H and O. VASP's warning from BRMIX comes once, as a charged cell's run starts from neutral atoms' densities, and is harmless there. Where mixing didn't settle, a run went on by direct minimisation, and any error from FEXCP is that first try's.", "known_errors": "Against measurements, this study's HSE06 values (r²SCAN's at metals) were off on average by 0.32 eV (28.4%) in 55 shifts of atoms at interfaces or defects (with the right sign in 50 of the 51 of 0.3 eV or more), 0.33 eV (12.1%) in 16 shifts between layers (with the right sign in 16 of the 16 of 0.3 eV or more) and 0.42 eV (42% of a typical shift of 1 eV) in 38 lines counted from another element's or from a metal's Fermi level. Our marks are 25% with nine right signs in ten for each of the first two groups, and 0.5 eV for the third. By those, the first misses. Without GeO₂'s values, whose miss led us to change Ge's PAW file, the first group was 0.29 eV (26.6%) off, and the first misses. 49 more measured values have no calculated one. A measured peak's assignment to a bonding is itself often inferred, and some were measured on another shell, as Ga's and Ge's 3d. Of the shifts in the first two groups, As's 2 were 0.53 eV (54%) off. As a test of the frozen core, HSE06's shifts between gas molecules were set against all-electron ΔSCF in PySCF: As 3d was, in one shift, 0.16 eV (4%) too large. In r²SCAN, a cell of twice the area moved six shifts in three clean stacks by up to 0.04 eV (4% of a shift of 1 eV), and a 4 × 4 mesh of k-points by up to 0.01. A shift between two layers includes this model's interface dipole. Its error can only be judged from the band offsets, which have the functional's own error too. In our DFT code's HSE06 its barrier for holes from GaAs into amorphous Al₂O₃, as a mean over its interfaces, is 1.01 eV (36%) over the median of 3 laboratories' measurements, which span 0.7 eV.", "conventions": "A shift is positive where the binding energy is higher, and counts from a layer's mean line in the clean stack: As 3d from that of the GaAs. A mean line is that of the layer's regular inner atoms, with their mean initial state and the mean screening of up to three of them. A shift's initial-state part is that of the core's Kohn–Sham level in the ground state, and its final-state part is the rest, which comes from how the hole is screened. Each binding energy is calculated as a difference from the same line in a gas. A shift uses no measured value. The valence edge of GaAs is its bulk's, at the layer's middle in the clean stack, in each functional's own bands, and a crystal's includes spin–orbit coupling. Its distance from this cell's last filled level is our DFT code's, with r²SCAN's for PBEsol. A measurement from the Fermi level is higher by that level's height over the edge. An IAO charge is an atom's charge in our DFT code's intrinsic atomic orbitals, in HSE06, without the hole. Atoms keep their numbers in the clean stack. A depth counts from the plane that divides two layers, which an interface's own atoms can lie on either side of. Interface 1 is the upper As-terminated (001) face of GaAs under Al₂O₃. Interface 2 is the lower As-terminated (001) face of GaAs under Al₂O₃.", "mean_lines": [{"line": "As 3d", "layer": "GaAs", "inner_atoms": 40, "of_which_a_hole_counts_in_the_mean": 1, "shift_eV": "the zero", "As 3d binding energy from the valence edge of GaAs, less that of gaseous AsH₃ from the vacuum, eV": {"HSE06": -8.4, "r²SCAN": -8.28, "PBEsol": -7.96}, "standard_deviation_of_their_initial_state_shifts_in_PBEsol_eV": 0.05, "slope_of_the_layer's_initial_state_shifts_along_z_in_PBEsol_eV_per_nm": -0.04, "part of the line that is screening by the other layers, in the continuum model, eV": 0.02}], "atoms_with_a_hole": [{"atom": "As52", "place": "9.4 Å into the GaAs from interface 1", "bonds_angstrom": {"Ga63": 2.452, "Ga60": 2.456, "Ga47": 2.456, "Ga44": 2.459}, "iao_charge": -0.08, "As 3d shift, eV": {"HSE06": 0.0, "r²SCAN": 0.0, "PBEsol": 0.01}, "parts_of_PBEsol's_shift_eV": {"initial_state": 0.01, "final_state": 0.0}}, {"atom": "As100", "place": "1.1 Å into the GaAs from interface 1", "bonds_angstrom": {"Al242": 2.412, "Ga93": 2.507, "Ga92": 2.53, "As97": 2.534}, "iao_charge": -0.12, "As 3d shift, eV": {"HSE06": 0.48, "r²SCAN": 0.45, "PBEsol": 0.38}, "parts_of_PBEsol's_shift_eV": {"initial_state": 0.32, "final_state": 0.06}}, {"atom": "As97", "place": "0.8 Å into the GaAs from interface 1", "bonds_angstrom": {"Ga89": 2.494, "As100": 2.534, "Ga90": 2.537}, "bond_angles_degrees": [100, 101, 103], "iao_charge": -0.1, "As 3d shift, eV": {"HSE06": 0.22, "r²SCAN": 0.19, "PBEsol": 0.15}, "parts_of_PBEsol's_shift_eV": {"initial_state": 0.16, "final_state": -0.01}}, {"atom": "As103", "place": "0.7 Å into the GaAs from interface 1", "bonds_angstrom": {"Al192": 2.421, "Al213": 2.466, "Ga96": 2.547, "Ga95": 2.556}, "iao_charge": -0.29, "As 3d shift, eV": {"HSE06": 0.31, "r²SCAN": 0.29, "PBEsol": 0.24}, "parts_of_PBEsol's_shift_eV": {"initial_state": 0.01, "final_state": 0.23}}, {"atom": "As102", "place": "0.7 Å into the GaAs from interface 1", "bonds_angstrom": {"Al213": 2.414, "Ga91": 2.421, "Ga94": 2.43}, "bond_angles_degrees": [99, 101, 101], "iao_charge": -0.32, "As 3d shift, eV": {"HSE06": -0.59, "r²SCAN": -0.57, "PBEsol": -0.54}, "parts_of_PBEsol's_shift_eV": {"initial_state": -0.67, "final_state": 0.13}}, {"atom": "As101", "place": "0.7 Å into the GaAs from interface 1", "bonds_angstrom": {"H106": 1.553, "Ga93": 2.47, "Ga94": 2.524}, "bond_angles_degrees": [92, 95, 103], "iao_charge": -0.08, "As 3d shift, eV": {"HSE06": 0.25, "r²SCAN": 0.25, "PBEsol": 0.19}, "parts_of_PBEsol's_shift_eV": {"initial_state": -0.03, "final_state": 0.22}}, {"atom": "As3", "place": "1.0 Å into the GaAs from interface 2", "bonds_angstrom": {"H107": 1.52, "Ga11": 2.437, "Ga12": 2.476, "Al184": 2.785}, "iao_charge": -0.13, "As 3d shift, eV": {"HSE06": -0.01, "r²SCAN": -0.01, "PBEsol": -0.09}, "parts_of_PBEsol's_shift_eV": {"initial_state": -0.36, "final_state": 0.27}}, {"atom": "As5", "place": "1.6 Å into the GaAs from interface 2", "bonds_angstrom": {"H108": 1.513, "As4": 2.453, "Ga14": 2.524, "Ga13": 2.548}, "iao_charge": 0.18, "As 3d shift, eV": {"HSE06": 1.28, "r²SCAN": 1.25, "PBEsol": 1.04}, "parts_of_PBEsol's_shift_eV": {"initial_state": 0.87, "final_state": 0.17}}], "agreement_of_the_functionals_on_those_shifts": {"margin": 0.1, "all methods": {"on_each_atom's_sign": {"agree": 6, "disagree": 0, "too_close_to_tell": 2}, "on_each_pair's_order": {"agree": 24, "disagree": 0, "too_close_to_tell": 4}}, "r²SCAN against HSE06": {"on_each_atom's_sign": {"agree": 6, "disagree": 0, "too_close_to_tell": 2}, "on_each_pair's_order": {"agree": 24, "disagree": 0, "too_close_to_tell": 4}, "mean_difference": -0.0112, "mean_absolute_difference_as_percent_of_the_mean_size": 4.1, "mean_absolute_difference_in_changes_between_atoms_as_percent_of_their_mean_size": 3.7}, "PBEsol against HSE06": {"on_each_atom's_sign": {"agree": 6, "disagree": 0, "too_close_to_tell": 2}, "on_each_pair's_order": {"agree": 24, "disagree": 0, "too_close_to_tell": 4}, "mean_difference": -0.07, "mean_absolute_difference_as_percent_of_the_mean_size": 21.7, "mean_absolute_difference_in_changes_between_atoms_as_percent_of_their_mean_size": 16.0}}, "PBEsol's initial-state shifts of all the As atoms, with no hole": [{"layer": "GaAs", "bonded_to": "two Al and two Ga", "atoms": 1, "mean_eV": 0.01}, {"layer": "GaAs", "bonded_to": "two Ga, one Al and one As", "atoms": 4, "mean_eV": 0.38, "range_eV": [0.29, 0.54]}, {"layer": "GaAs", "bonded_to": "two Ga and one Al", "atoms": 5, "mean_eV": -0.63, "range_eV": [-0.78, -0.43]}, {"layer": "GaAs", "bonded_to": "two Ga, one Al and one H", "atoms": 1, "mean_eV": -0.36}, {"layer": "GaAs", "bonded_to": "two Ga and one As", "atoms": 2, "mean_eV": 0.11, "range_eV": [0.07, 0.16]}, {"layer": "GaAs", "bonded_to": "two Ga, one As and one H", "atoms": 2, "mean_eV": 0.78, "range_eV": [0.68, 0.87]}, {"layer": "GaAs", "bonded_to": "four Ga", "atoms": 40, "mean_eV": 0.0, "range_eV": [-0.15, 0.1]}, {"layer": "GaAs", "bonded_to": "two Ga and one H", "atoms": 1, "mean_eV": -0.03}], "median minutes for one hole on 32 CPUs, with each functional starting from the last one's orbitals": {"PBEsol": 3.8, "r²SCAN": 5.0, "HSE06": 32.8}, "run_times": ["single points of the ground state in VASP, in PBEsol, then r²SCAN, then HSE06 (242 atoms): 5,485 s on 32 vCPUs (AMD EPYC).", "single points with a core hole in VASP, in PBEsol, then r²SCAN, then HSE06, 8 runs (242 atoms): 1,793 to 3,191 s each on 32 vCPUs (AMD EPYC, Intel Xeon)."]}